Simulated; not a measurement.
{"formula": "BiPS4", "space_group": "P2_1/c", "property": "one free layer's structure and bands, and the energy to peel it off the crystal", "method": {"name": "r²SCAN+rVV10, with HSE06 for the gap that is marked so", "program": "dft", "known_error": "In our tests its exfoliation energies lay within the wide scatter of measurements for three crystals and 35% under the one measurement for a fourth, the gaps of 11 monolayers were on average a fifth narrower than tunnelling spectra give on a substrate (which itself narrows them), and the ionisation energies of three dichalcogenides were within 0.15 eV of the usual values on a substrate, so that with the narrow gaps their affinities came out 0.4 to 0.6 eV too large, while wide-gap BN's ionisation energy was 1.5 eV too small. Those tests were all without HSE06."}, "notes": ["The layer's other figures leave out spin–orbit coupling.", "The shortest contact between the crystal's layers is S–S.", "The layer was relaxed with about 14 Å of vacuum between its images, keeping its symmetry, and wasn't tested for distortions or unstable vibrations. Its cell is converged to about 0.3% by its stress, with any steps made between relaxations in fixed cells.", "The space group and the ground state are the bulk crystal's, as are the sizes of the errors in the later notes, though their warnings about the method hold for the layer too.", "The remaining notes are on the crystal's structure and ground state.", "Without spin–orbit coupling, the gap in r²SCAN+rVV10 of a compound of Pb, Bi or Po can be far wider than the real one, as it is in PbTe and Bi₂Te₃.", "With spin–orbit coupling a gap in r²SCAN+rVV10 is usually too narrow, so it needn't be nearer the real one than the gap without."], "caution": "Some of these results are doubtful; see the notes after them.", "values": {"exfoliation_energy_meV_per_Å2": 14.0, "exfoliation_energy_meV_per_atom": 50, "layer_band_gap_eV": 2.4, "layer_gap_is_direct": true, "layer_valence_top_at": "Γ", "layer_conduction_bottom_at": "Γ", "layer_band_gap_hse06_eV": 2.93, "layer_band_gap_with_spin_orbit_eV": 2.04, "layer_ionisation_energy_eV": 6.78, "layer_electron_affinity_eV": 4.38, "layer_magnetic_order": "none", "layer_thickness_between_outermost_nuclei_Å": 5.36, "layer_strain_when_freed_percent": {"least": -0.4, "greatest": 0.4}, "layer_spacing_in_the_crystal_Å": 7.02, "shortest_contact_between_layers_Å": 3.56}, "structure": {"free_layer": {"layer_group_in_its_standard_setting": "p2_1/b11", "cell": {"a": 6.629, "b": 12.803, "gamma": 90.0}, "columns": ["element", "x", "y", "height_Å"], "atoms": [["Bi", 0.6749, 0.1428, -0.522], ["Bi", 0.8251, 0.6428, -0.522], ["Bi", 0.1749, 0.3572, 0.522], ["Bi", 0.3251, 0.8572, 0.522], ["P", 0.7396, 0.3897, -1.496], ["P", 0.7604, 0.8897, -1.496], ["P", 0.2396, 0.1103, 1.496], ["P", 0.2604, 0.6103, 1.496], ["S", 0.7445, 0.0169, -2.68], ["S", 0.7555, 0.5169, -2.68], ["S", 0.5385, 0.782, -1.86], ["S", 0.9615, 0.282, -1.86], ["S", 0.0232, 0.8084, -1.794], ["S", 0.4768, 0.3084, -1.794], ["S", 0.2372, 0.567, -0.507], ["S", 0.2628, 0.067, -0.507], ["S", 0.7372, 0.933, 0.507], ["S", 0.7628, 0.433, 0.507], ["S", 0.5232, 0.6916, 1.794], ["S", 0.9768, 0.1916, 1.794], ["S", 0.0385, 0.718, 1.86], ["S", 0.4615, 0.218, 1.86], ["S", 0.2445, 0.4831, 2.68], ["S", 0.2555, 0.9831, 2.68]], "relaxed_in": "r²SCAN+rVV10"}, "bulk_crystal": {"cell": {"a": 8.326, "b": 6.604, "c": 12.857, "beta": 122.56}, "sites": [["Bi", "4e", 0.0737, 0.1712, 0.1687], ["P", "4e", 0.2091, 0.2298, 0.4642], ["S", "4e", 0.0749, 0.7431, 0.5904], ["S", "4e", 0.2475, 0.5354, 0.8965], ["S", "4e", 0.2637, 0.0502, 0.8746], ["S", "4e", 0.3805, 0.2534, 0.1498]], "relaxed_in": "r²SCAN+rVV10", "starting_structure": "a guess, made by putting other elements into another crystal's structure, and relaxing or resizing it with learned potentials"}}, "ground_state": {"method": "r²SCAN+rVV10", "program": "dft", "energy_above_hull_meV_per_atom": 0, "magnetic_order": "none"}, "notes_on_the_results": {"notes": ["Where the edges lie is less sure than the gap, since other valleys may come close.", "In HSE06, by the DFT code, at the same positions and without spin–orbit coupling, the layer's gap is 2.93 eV, direct or nearly so. The crystal's gap in HSE06 is 2.75 eV.", "In the DFT code's r²SCAN+rVV10, the layer's gap is 2.04 eV with spin–orbit coupling and 2.40 eV without."]}, "run_times": {"this_property": ["r²SCAN+rVV10 single point, 15 runs (24 atoms): from 6 s (32 k-points) to 15 s (8 k-points, cell with vacuum) on 16 vCPUs, summing to 2.4 min.", "r²SCAN+rVV10 single point (24 atoms, 6 k-points, cell with vacuum): 32 s on 4 vCPUs (Intel Xeon).", "r²SCAN+rVV10 relaxation in a fixed cell, 4 runs (24 atoms, 8 k-points, cell with vacuum): from 19 s (6 steps) to 33 s (7 steps) on 16 vCPUs (Intel Xeon), summing to 1.7 min.", "r²SCAN+rVV10 single point with band energies, 4 runs (24 atoms, cell with vacuum): from 16 s (6 k-points, bands at 10 k-points) to 34 s (6 k-points, bands at 39 k-points) on 16 vCPUs (Intel Xeon), summing to 1.7 min.", "HSE06 single point with band energies, 2 runs (24 atoms, bands at 5 k-points): 25 s (18 k-points) and 38 s (4 k-points, cell with vacuum) on 32 vCPUs.", "r²SCAN+rVV10+SOC single point with band energies, 2 runs (24 atoms, 6 k-points, cell with vacuum): 27 s (bands at 11 k-points) and 38 s (with a search for the band edges over many further k-points) on 16 vCPUs.", "Together these used 2.4 vCPU-hours."]}}